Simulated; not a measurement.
{"formula": "SrPtCu4", "space_group": "P-6m2", "property": "relaxed structure and formation energy", "method": {"name": "r²SCAN", "program": "our DFT code", "known_error": "On alloys and other crystals with few anions or none in our tests, it missed measured formation enthalpies by 0.05 eV per atom and volumes by 1.5% on average. Its competing phases and elements may have used any of our builds. Put on one zero, their energies agreed within 0.13 meV per atom in nine of ten, but about one magnetic run in fifty ended in another state."}, "notes": ["A learned potential took the relaxation's first steps, and DFT finished it. No distortion of lower symmetry was looked for, except any that an order of spins or orbitals brings, so the crystal may be unstable against one.", "The values with spin–orbit coupling rest on a further run, with no atom moved. All the others leave it out. In our tests on six compounds, our DFT code and VASP differed by 0.01 eV per atom on average in the coupling's effect on the formation energy.", "The hull is built from a list of measured and predicted phases of these elements, in the same method. Most of those were relaxed by a learned potential and then loosely by DFT, which in a few left the potential's cell as it was.", "In our tests the cohesive energies of 22 transition metals missed by 0.4 eV per atom on average, and a compound carries its elements' errors in proportion.", "The states at the Fermi level are averaged over about 0.1 eV.", "A label such as Cu1 counts that element's sites, in the structure's order.", "The formation energy is relative to fcc Sr (ferromagnetic in r²SCAN, unlike the real metal; the moments lower that metal by about 8 meV per Sr atom), fcc Pt and fcc Cu.", "Our list of phases has no other structure of this formula, so none was compared."], "structure": {"cell": {"a": 5.239, "c": 4.097}, "sites": [["Sr", "1a", 0, 0, 0], ["Pt", "1c", "1/3", "2/3", 0], ["Cu", "1e", "2/3", "1/3", 0], ["Cu", "3k", 0.5048, 0.4952, 0.5]], "relaxed_in": "r²SCAN", "before_relaxation": {"source": "a calculated one, made by putting other elements into a structure from the Materials Project or the Crystallography Open Database and relaxing it with the learned potential PET-OMat", "space_group": "P-6m2", "cell": {"a": 5.277, "c": 4.147}, "sites": [["Sr", "1a", 0, 0, 0], ["Pt", "1c", "1/3", "2/3", 0], ["Cu", "1e", "2/3", "1/3", 0], ["Cu", "3k", 0.5044, 0.4956, 0.5]]}}, "values": {"formation_energy_eV_per_atom": -0.261, "energy_above_hull_meV_per_atom": 39, "cohesive_energy_eV_per_atom": 4.1, "band_gap_eV": 0.0, "states_at_fermi_level_per_eV_per_atom": 0.25, "unenhanced_sommerfeld_coefficient_mJ_per_K2_per_mol_of_atoms": 0.58, "density_g_per_cm3": 9.15, "volume_Å3_per_atom": 16.23, "magnetic_order": "none", "formation_energy_with_spin_orbit_eV_per_atom": -0.249, "band_gap_with_spin_orbit_eV": 0.0, "states_at_fermi_level_with_spin_orbit_per_eV_per_atom": 0.26, "dimensions_of_bonding": 3, "is_polar": false, "nearest_neighbours_Å": {"Cu–Cu": 2.52, "Pt–Cu": 2.57, "Sr–Pt": 3.02}, "neighbours": {"Sr": "3 Pt at 3.02 Å and 15 Cu (3 at 3.02 and 12 at 3.33 Å)", "Pt": "9 Cu (6 at 2.57 and 3 at 3.02 Å) and 3 Sr at 3.02 Å", "Cu1": "6 Cu at 2.52 Å, 3 Sr at 3.02 Å and 3 Pt at 3.02 Å", "Cu2": "6 Cu (2 at 2.52, 2 at 2.54 and 2 at 2.69 Å), 2 Pt at 2.57 Å and 4 Sr at 3.33 Å [icosahedron]"}, "lowest_mixture_of_other_formulas": [{"formula": "Cu", "share_of_atoms": 0.667}, {"formula": "SrPt", "space_group": "P6_3/mmc", "share_of_atoms": 0.333, "formation_energy_eV_per_atom": -0.902, "structure_is_by_analogy": true}], "energy_above_that_mixture_meV_per_atom": 39}, "notes_on_the_results": {"notes": ["No lower state came from starting with parallel spins.", "Its electrons could fill whole bands, but these overlap the next by at least 1.23 eV."]}, "run_times": {"relaxation_and_ground_state": ["The learned potential PET-MAD, first guess at the structure, which DFT may not use (6 atoms): 15 s on 4 vCPUs (AMD EPYC).", "Our DFT code, r²SCAN single point, 5 runs (6 atoms): from 8 s (441 k-points, light settings) to 18 s (1,200 k-points) on 4 vCPUs (AMD EPYC), summing to 59 s.", "Our DFT code, r²SCAN relaxation (6 atoms, 441 k-points, 6 steps): 16 s on 4 vCPUs (AMD EPYC).", "Our DFT code, r²SCAN relaxation (6 atoms, 1,200 k-points, 4 steps): 9 s on 16 vCPUs (AMD EPYC).", "Our DFT code, r²SCAN single point with band energies (6 atoms, 640 k-points, bands at 209 k-points): 25 s on 4 vCPUs (AMD EPYC).", "Our DFT code, r²SCAN single point with density of states (6 atoms, 252 k-points, 2,016-point k-mesh for the density of states): 17 s on 4 vCPUs (AMD EPYC).", "Our DFT code, r²SCAN+SOC single point with density of states (6 atoms, 252 k-points, 2,016-point k-mesh for the density of states): 17 s on 16 vCPUs (AMD EPYC).", "Together these used 16 vCPU-minutes."]}}